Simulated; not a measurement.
{"formula": "IrAl0.733Y0.267", "space_group": "Pm-3m", "property": "random alloy", "of": {"alloy": "IrAl1-xYx", "x": 0.267}, "method": {"name": "r²SCAN on a special quasirandom cell of 60 atoms, at 0 K and without the entropy of mixing", "program": "The DFT code, and icet 4.0 for the arrangement", "known_error": "We have no test on such alloys, and in our tests on eight alloys of two metals, the mixing energy missed the measured or fitted one by 17 meV per atom on average, and by 48 in Cu–Au."}, "notes": ["Those differ slightly, which adds to the error of any difference between the runs, and can by itself fail a check.", "The cell's spins were started in the antiferromagnetic order that was found for YIr. No other start was tried, so a lower state may exist, and a real alloy's spins may be disordered. The mixing energy is taken from each end member's own lowest state, which for IrAl has no moments.", "The distances are means over each shared site's 8 nearest atoms.", "Our list of phases has no other structure of this formula, so none was compared."], "values": {"mixing_energy_meV_per_atom": 134.9, "interaction_parameter_eV_per_shared_site": 1.379, "formation_energy_eV_per_atom": -0.856, "net_spin_moment_μB_per_atom": 0.0, "density_g_per_cm3": 12.89, "volume_Å3_per_atom": 15.18, "volume_above_vegards_law_percent": 1.3, "mean_nearest_neighbour_distances_Å": {"Ir–Al": 2.67, "Ir–Y": 2.8}}, "structure": {"cell": {"a": 3.12}, "sites": [["Ir", "1a", 0, 0, 0], [{"Al": 0.733, "Y": 0.267}, "1b", 0.5, 0.5, 0.5]], "relaxed_in": "r²SCAN", "starting_structure": "one between the relaxed IrAl and YIr, both begun in the structure of IrAl, which is a calculated one from the Materials Project"}, "ground_state": {"method": "r²SCAN", "program": "dft", "energy_above_hull_meV_per_atom": 159}, "notes_on_the_results": {"notes": ["Among measured and predicted phases the hull is of IrAl (Pm-3m) and Y2Ir3Al (R-3m), and lies 24 meV per atom below the end members in this structure, from which the mixing energy is taken.", "The mixing energy takes the end members on the cell's own k-points, and would be 134.9 meV per atom with them on their usual meshes. In our tests on small cells of metals, the k-points left errors of up to 4 meV per atom in the mixing energy.", "The cell ended with next to no moment.", "The structure is the supercell's average, in IrAl's symmetry, and the atoms lie up to 0.34 Å from its sites. A learned potential took the relaxation's first steps, and DFT finished it.", "The formation energy is relative to fcc Ir, fcc Al and hcp Y (ferromagnetic in r²SCAN, unlike the real metal; the moments lower it by about 40 meV per atom)."]}, "run_times": {"this_property": ["r²SCAN single point, 16 runs: from 3 s (2 atoms, 500 k-points, spin-polarised) to 17 s (2 atoms, 3,600 k-points) on 4 vCPUs (AMD EPYC), summing to 99 s.", "r²SCAN single point, 2 runs: 39 s (4 atoms, 1,800 k-points, spin-polarised) and 3.3 min (60 atoms, 120 k-points) on 16 vCPUs (AMD EPYC).", "r²SCAN relaxation, 10 runs: from 4 s (2 atoms, 3,456 k-points, 5 steps) to 19 s (4 atoms, 486 k-points, spin-polarised, 8 steps) on 4 vCPUs (AMD EPYC), summing to 1.8 min.", "r²SCAN relaxation, 3 runs (spin-polarised, 5 steps): from 15 s (4 atoms, 2,744 k-points) to 7.7 min (60 atoms, 48 k-points) on 16 vCPUs (AMD EPYC), summing to 14 min.", "r²SCAN single point with band energies, 3 runs: from 3 s (2 atoms, 1,458 k-points, bands at 288 k-points) to 25 s (4 atoms, 2,744 k-points, bands at 64 k-points, spin-polarised) on 4 vCPUs (AMD EPYC), summing to 47 s.", "r²SCAN single point with band energies, 2 runs (4 atoms, 2,744 k-points, spin-polarised): 12 s (bands at 256 k-points) and 17 s (bands at 813 k-points) on 16 vCPUs (AMD EPYC).", "r²SCAN single point with density of states (2 atoms, 5,324 k-points): 5 s on 4 vCPUs (AMD EPYC).", "r²SCAN+SOC single point with density of states (2 atoms, 5,324 k-points): 5 s on 4 vCPUs (AMD EPYC).", "The learned potential PET-MAD, first guess at the structure, which DFT may not use (2 atoms): 15 s on 4 vCPUs (AMD EPYC).", "r²SCAN single point, 5 runs (spin-polarised, light settings): from 5 s (4 atoms, 8×8×8 k-mesh) to 19 s (8 atoms, 432 k-points) on 4 vCPUs (AMD EPYC), summing to 56 s.", "The learned potential PET-OMat, relaxations of the shaken end members, with the choice of their supercell (60 atoms): 22 s on 4 vCPUs (AMD EPYC).", "icet and the learned potential PET-OMat, search for a special quasirandom structure, and its relaxation to start DFT from (60 atoms): 97 s on 4 vCPUs (AMD EPYC).", "r²SCAN relaxation, unconverged (60 atoms, 48 k-points, spin-polarised, 6 steps): 10 min on 16 vCPUs (AMD EPYC).", "Together these used 8.0 vCPU-hours.", "Of these, the runs added for a random alloy's supercell (methods run: r²SCAN, a learned potential) used 8.0 vCPU-hours.", "A calculation may also rest on runs that weren't added for it.", "Its runs, timed or not, include those on its pure end members."]}}